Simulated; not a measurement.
{"formula": "Y5Sb4", "space_group": "P6_3/mcm", "property": "relaxed structure and formation energy", "method": {"name": "r²SCAN+rVV10", "program": "dft", "known_error": "On compounds with a large volume per atom in our tests, it missed measured formation enthalpies by 0.06 eV per atom and volumes by 1.7% on average. Its competing phases and elements may have used any of our builds. Put on one zero, their energies agreed within 0.13 meV per atom in nine of ten, but about one magnetic run in fifty ended in another state."}, "notes": ["A learned potential took the relaxation's first steps, and DFT finished it. No distortion of lower symmetry was looked for, except any that an order of spins or orbitals brings, so the crystal may be unstable against one.", "The values with spin–orbit coupling rest on a further run, with no atom moved and the spins started along c. All the others leave it out.", "The hull is built from a list of measured and predicted phases of these elements, in the same method. Most of those were relaxed by a learned potential and then loosely by DFT, which in a few left the potential's cell as it was.", "In our tests the cohesive energies of 22 transition metals missed by 0.4 eV per atom on average, and a compound carries its elements' errors in proportion.", "The states at the Fermi level are averaged over about 0.1 eV.", "A label such as Y1 counts that element's sites, in the structure's order.", "The formation energy is relative to hcp Y (ferromagnetic in r²SCAN+rVV10, unlike the real metal; the moments lower that metal by about 40 meV per Y atom) and rhombohedral Sb.", "Our list of phases has no other structure of this formula, so none was compared."], "caution": "Some of these results are doubtful; see the notes after them.", "structure": {"cell": {"a": 9.275, "c": 6.46}, "sites": [["Y", "4d", "1/3", "2/3", 0], ["Y", "6g", 0.2724, 0, 0.25], ["Sb", "2b", 0, 0, 0], ["Sb", "6g", 0.609, 0, 0.25]], "relaxed_in": "r²SCAN+rVV10", "before_relaxation": {"source": "a calculated one from the Alexandria database", "space_group": "P6_3/mcm", "cell": {"a": 9.34, "c": 6.443}, "sites": [["Y", "4d", "1/3", "2/3", 0], ["Y", "6g", 0.2746, 0, 0.25], ["Sb", "2b", 0, 0, 0], ["Sb", "6g", 0.6099, 0, 0.25]]}}, "values": {"formation_energy_eV_per_atom": -1.159, "energy_above_hull_meV_per_atom": 117, "cohesive_energy_eV_per_atom": 4.82, "band_gap_eV": 0.0, "states_at_fermi_level_per_eV_per_atom": 0.72, "unenhanced_sommerfeld_coefficient_mJ_per_K2_per_mol_of_atoms": 1.69, "density_g_per_cm3": 6.43, "volume_Å3_per_atom": 26.73, "magnetic_order": "ferromagnetic", "kind_of_order_is_decided_in_this_method": false, "net_moment_μB_per_formula_unit": 1.67, "formation_energy_with_spin_orbit_eV_per_atom": -1.16, "band_gap_with_spin_orbit_eV": 0.0, "states_at_fermi_level_with_spin_orbit_per_eV_per_atom": 0.7, "dimensions_of_bonding": 3, "is_polar": false, "nearest_neighbours_Å": {"Y–Sb": 3.0, "Y–Y": 3.23}, "neighbours": {"Y1": "8 Y (2 at 3.23 and 6 at 3.77 Å) and 6 Sb at 3.29 Å", "Y2": "7 Sb at 3.00 to 3.41 Å and 4 Y at 3.77 Å", "Sb1": "6 Y at 3.00 Å and 2 Sb at 3.23 Å", "Sb2": "9 Y at 3.12 to 3.41 Å"}, "lowest_mixture_of_other_formulas": [{"formula": "YSb", "space_group": "Fm-3m", "share_of_atoms": 0.556, "formation_energy_eV_per_atom": -1.405, "structure_is_from": "the Materials Project"}, {"formula": "Y5Sb3", "space_group": "P6_3/mcm", "share_of_atoms": 0.444, "formation_energy_eV_per_atom": -1.117, "structure_is_from": "the Materials Project"}], "energy_above_that_mixture_meV_per_atom": 117}, "notes_on_the_results": {"notes": ["The magnetic order is undecided, since the lowest states are too close to rank with confidence. DFT often gives a metal weak moments that the real one lacks, so this one's may not be real."]}, "run_times": {"relaxation_and_ground_state": ["The learned potential PET-MAD, first guess at the structure, which DFT may not use (18 atoms): 14 s on 4 vCPUs (AMD EPYC).", "r²SCAN+rVV10 single point, 2 runs (18 atoms): 27 s (96 k-points, light settings) and 42 s (36 k-points, spin-polarised) on 4 vCPUs (Intel Xeon).", "r²SCAN+rVV10 single point, 16 runs (spin-polarised): from 12 s (18 atoms, 96 k-points, light settings) to 4.1 min (36 atoms, 144 k-points) on 16 vCPUs, summing to 23 min.", "r²SCAN+rVV10 relaxation, 2 runs (spin-polarised): 73 s (18 atoms, 96 k-points, 5 steps) and 6.2 min (36 atoms, 144 k-points, 4 steps) on 16 vCPUs (Intel Xeon).", "r²SCAN+rVV10 single point with band energies (18 atoms, 288 k-points, bands at 68 k-points, spin-polarised): 86 s on 16 vCPUs (Intel Xeon).", "r²SCAN+rVV10 single point with density of states (18 atoms, 80 k-points, 640-point k-mesh for the density of states, spin-polarised): 43 s on 16 vCPUs (Intel Xeon).", "r²SCAN+rVV10+SOC single point with density of states (18 atoms, 80 k-points, 640-point k-mesh for the density of states): 3.8 min on 16 vCPUs (Intel Xeon).", "Together these used 9.8 vCPU-hours."]}}